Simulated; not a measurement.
{"formula": "Ti4Nb3Bi", "space_group": "P4/mmm", "property": "magnetic moments under pressure", "method": {"name": "r²SCAN, from cells of slightly less and more volume with the shape and atoms relaxed, at 0 K", "program": "dft", "known_error": "In our tests of r²SCAN on three strongly magnetic metals, the net moment's fall with pressure was within 12% of the measured one in two of them, but three times too small in YFe₂, and in 29 crystals whose d ln m/d ln V was 1 or more, another meta-GGA found no magnetic order in half, and typically differed by a factor of two in the rest."}, "notes": ["The values leave out spin–orbit coupling.", "The remaining notes are on the crystal's structure and ground state.", "r²SCAN can give a metal moments that are too large, or that the real one lacks, and can choose the wrong order."], "values": {"log_moment_slope_with_log_volume": 3.01, "hydrostatic_bulk_modulus_GPa": 120}, "structure": {"cell": {"a": 4.731, "c": 6.556}, "sites": [["Ti", "4i", 0, 0.5, 0.2349], ["Nb", "1a", 0, 0, 0], ["Nb", "1b", 0, 0, 0.5], ["Nb", "1c", 0.5, 0.5, 0], ["Bi", "1d", 0.5, 0.5, 0.5]], "relaxed_in": "r²SCAN", "starting_structure": "a calculated one from the Alexandria database"}, "ground_state": {"method": "r²SCAN", "program": "dft", "energy_above_hull_meV_per_atom": 55, "magnetic_order": "antiferromagnetic"}, "notes_on_the_results": {"notes": ["With 2% less and more volume (steps of 0.02 in ln V), and the shape and atoms relaxed, in the same magnetic order, the pressure changes by +2.48 and −2.34 GPa, which is a bulk modulus of 120 GPa. Each 1% of volume changes a by 0.36% and c by 0.27%.", "The integral of the spin density's size, which is 0.68 μB per atom, changes by −6.51% when squeezed and by +5.54% when stretched, so d ln m/d ln V is 3.01."]}, "run_times": {"this_property": ["r²SCAN relaxation in a fixed cell, 7 runs (8 atoms, 640 k-points, spin-polarised): from 17 s (1 step) to 26 s (3 steps) on 16 vCPUs, summing to 2.4 min."]}}